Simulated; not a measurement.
{"formula": "BeSeO3·H2O", "space_group": "P2_12_12_1", "property": "piezoelectric response", "method": {"name": "r²SCAN, from the Berry phases and stresses of strained cells, the Born charges and the vibrations at Γ, at 0 K", "program": "dft", "known_error": "In our tests of r²SCAN on three crystals like wurtzite, d₃₃ was 2 to 20% from the measured one, and a soft crystal's coefficients, or those whose electrons' and atoms' parts largely cancel, can be much further off."}, "notes": ["The H nuclei's zero-point motion is left out, and can change the response greatly where a hydrogen bond is short or a group of atoms turns easily.", "The coefficients are the independent ones of one domain, in Voigt's notation, with x along a and y in the plane of a and b. e is for a held strain, and d for a free crystal. Both change sign in the inverted crystal.", "The remaining notes are on the crystal's structure and ground state.", "The gap in r²SCAN is typically 20 to 30% too narrow, by our tests."], "structure": {"cell": {"a": 5.593, "b": 7.524, "c": 7.819}, "sites": [["Be", "4a", 0.114, 0.2383, 0.2323], ["H", "4a", 0.1325, 0.5918, 0.5588], ["H", "4a", 0.2269, 0.5381, 0.1845], ["Se", "4a", 0.2077, 0.0842, 0.5764], ["O", "4a", 0.091, 0.0874, 0.0836], ["O", "4a", 0.1614, 0.767, 0.2117], ["O", "4a", 0.21, 0.8302, 0.8841], ["O", "4a", 0.2336, 0.4152, 0.142]], "relaxed_in": "r²SCAN", "starting_structure": "a calculated one from the Materials Project"}, "values": {"largest_longitudinal_e_C_per_m2": 0.08, "largest_longitudinal_d_pC_per_N": 0.9, "largest_shear_d_pC_per_N": 4.3, "size_of_hydrostatic_d_pC_per_N": 0.0, "largest_longitudinal_g_mV_m_per_N": 18.3, "largest_thickness_coupling_k2_percent": 0.3, "largest_shear_thickness_coupling_k2_percent": 0.8, "largest_clamped_film_e31f_C_per_m2": 0.16, "largest_harvesting_figure_GPa": 0.66, "e_C_per_m2": {"e14": 0.16, "e25": 0.08, "e36": -0.04}, "d_pC_per_N": {"d14": 4.3, "d25": 2.0, "d36": -1.6}, "elastic_constants_GPa": {"C11": 32.1, "C12": 4.7, "C13": 27.8, "C22": 82.9, "C23": 9.7, "C33": 70.1, "C44": 37.5, "C55": 40.3, "C66": 22.6}}, "ground_state": {"method": "r²SCAN", "program": "dft", "energy_above_hull_meV_per_atom": 0, "magnetic_order": "none"}, "notes_on_the_results": {"notes": ["The longitudinal e is largest in size along (x, y, z) = (0.58, 0.58, 0.58), at +0.08 C/m². Of that, +0.06 comes from the electrons with the atoms held, and +0.02 from the atoms' shifts.", "A plate's most nearly longitudinal thickness vibration has a coupling k² of up to 0.3%, with the plate's normal along (x, y, z) = (0.79, 0.53, 0.30). Along it, the static permittivity with the cell held is 5.0, and the stiffness against stretching is 54 GPa. A shear thickness vibration's k² is up to 0.8%, with the normal along (x, y, z) = (0.73, 0.69, 0.00). Its motion is along (x, y, z) = (0.00, 0.00, 1.00), with an e of 0.12 C/m² in size and a stiffness at zero field of 39.0 GPa. The static permittivity along that normal is 5.2.", "In a film that its substrate holds in the plane, the transverse coefficient e₃₁,f, which is the charge on its faces for a stretch in the plane, is up to 0.16 C/m² in size, with the film's normal along a. With that normal, e₃₁,f is −0.16 C/m² for a stretch along (x, y, z) = (0.00, 0.71, −0.71), against +0.16 for one across that. Of the −0.16, −0.01 comes from the electrons with the atoms held, and −0.15 from the atoms' shifts, to which the vibration at 754 cm⁻¹ (76% O and 12% Se, by kinetic energy) gives −0.12. The harvesting figure e₃₁,f²/ε is up to 0.66 GPa, with the normal along a, where the film's relative permittivity is 4.4.", "In size, the largest longitudinal d is 0.9 pC/N, along (x, y, z) = (0.58, 0.58, 0.58). The largest voltage coefficient g of a plate with electrodes on its faces, which is d over the free crystal's permittivity, both along its normal, is 18.3 mV m/N, along (x, y, z) = (0.62, 0.56, 0.56). The largest shear coefficient of any cut is 4.3 pC/N in size, with the field along a, and the shear in the plane normal to the field. The crystal isn't polar, so an equal pressure on all sides gives no polarisation."]}, "run_times": {"this_property": ["r²SCAN DFPT Γ-point phonons, permittivity and Born charges with their ground state (32 atoms, 36 k-points, further k-points of its own for the field's response): 80 s on 16 vCPUs (AMD EPYC).", "r²SCAN single point with Berry-phase polarisation (32 atoms, 80 k-points): 27 s on 4 vCPUs (AMD EPYC).", "r²SCAN single point with Berry-phase polarisation, 6 runs (32 atoms, 80 k-points): 11 to 15 s each on 16 vCPUs (AMD EPYC), summing to 76 s.", "Together these used 43 vCPU-minutes."]}}